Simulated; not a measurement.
{"formula": "NdCoSb2", "space_group": "P4/nmm", "property": "Mössbauer parameters", "of": {"nucleus": "121Sb"}, "method": {"name": "r²SCAN", "program": "our DFT code", "known_error": "In our tests its isomer shifts missed 16 measured ones by 0.5 mm/s on average, and its quadrupole couplings missed 83 measured ones of various elements, three of them Sb's, by 10% in the median."}, "notes": ["The parameters are for atoms at rest. Velocities are for the γ ray of 37.13 keV. The coupling is eQVzz, for the ground level's tabulated quadrupole moment Q of −543 mb (Stone, IAEA, INDC(NDS)-0833, 2021). A site's number counts its element's sites in the structure's order.", "The hyperfine field rests on the calculated magnetic order, leaves out its orbital and dipolar parts, and isn't given as a value. At Sb in Pd₂MnSb it was 15% too large (Phys. Rev. C 13, OSTI 7362589).", "The isomer shift is against InSb, from the density at the nucleus by a straight line that is fitted to the measured shifts of 16 sites. In our tests that line put InSb itself at +0.47 mm/s, and not at zero. How well it ranks similar crystals hasn't been tested. Any hyperfine field from the 4f moments of Nd is left out.", "Spin–orbit coupling is left out, which can move the gradients at and beside Sb. In our tests it moved some heavy elements' by next to nothing, and Bi's in Bi₂Se₃ by over half.", "The gradients are those of the magnetic state, whose order, uneven filling of the orbitals or slight distortion can give a site a gradient or an asymmetry that the structure's symmetry forbids.", "Where the asymmetry is near 1, the signs and Vzz's axis say little.", "A range runs over a site's atoms, which the magnetic state makes differ.", "The remaining notes are on the crystal's structure and ground state.", "Nd is calculated as trivalent, with its 4f electrons held in the core, so their moment and levels are left out. Its PAW file is pslibrary's, regenerated with an added f projector that was set by agreement with VASP.", "r²SCAN puts the magnetic metals Cr, Fe and Co too low in energy beside many of their compounds, so one that has been made can seem unstable, most of all where that element is among its competing phases.", "The ground state's values with spin–orbit coupling are our DFT code's without it, plus the changes that VASP finds in r²SCAN, since our DFT code can't add it with our PAW files that hold 4f electrons in the core.", "r²SCAN can give a metal moments that are too large, or that the real one lacks, and can choose the wrong order."], "caution": "Some of these results are doubtful; see the notes after them.", "structure": {"origin_choice": 2, "cell": {"a": 4.385, "c": 9.85}, "sites": [["Nd", "2c", 0.25, 0.25, 0.2397], ["Co", "2a", 0.75, 0.25, 0], ["Sb", "2b", 0.75, 0.25, 0.5], ["Sb", "2c", 0.25, 0.25, 0.8676]], "relaxed_in": "r²SCAN", "starting_structure": "a calculated one from the Materials Project"}, "values": {"sites": {"Sb1": {"isomer_shift_mm_per_s": -1.32, "quadrupole_coupling_mm_per_s": 15.5, "Vzz_1e21_V_per_m2": -35.3, "asymmetry": 0.01, "Vzz_axis": "along c", "contact_hyperfine_field_T": null}, "Sb2": {"isomer_shift_mm_per_s": {"from": 1.64, "to": 1.7}, "quadrupole_coupling_mm_per_s": {"from": -1.79, "to": -1.67}, "Vzz_1e21_V_per_m2": {"from": 3.8, "to": 4.07}, "asymmetry": {"from": 0.15, "to": 0.82}, "Vzz_axis": "along c", "contact_hyperfine_field_T": null}}, "mean_isomer_shift_mm_per_s": 0.17}, "ground_state": {"method": "r²SCAN", "program": "our DFT code", "energy_above_hull_meV_per_atom": 87, "magnetic_order_without_4f_moments": "antiferromagnetic"}, "notes_on_the_results": {"notes": ["At Sb1 the calculation gives a contact hyperfine field of size 3.8 T.", "At Sb2, a coarser mesh of k-points changes the quadrupole coupling by 0.09 mm/s.", "At Sb2 the calculation gives a contact hyperfine field of size 0.0 to 5.4 T.", "By Löwdin's projections, Sb1's valence shell holds 1.69 s and 3.41 p electrons, of which the p orbital along the axis of Vzz holds 1.38 electrons, and the two across it 1.01 each on average; Sb2's valence shell holds 1.56 s and 3.75 p electrons, of which the p orbital along the axis of Vzz holds 1.24 electrons, and the two across it 1.25 each on average. These counts move charge from anions to cations, so they compare only between sites with like neighbours, and to about 0.03 electron. In our tests such counts followed large changes of a gradient, but not always those of about 10%. In a few test crystals an s electron was worth about −19 mm/s of shift, and a p electron +1.", "The remaining notes are on the crystal's structure and ground state.", "In its magnetic order, a distortion strains the crystal by up to 0.2% and shifts atoms by up to 0.04 Å, which is averaged out in the structure that is given."]}, "run_times": {"this_property": ["Our DFT code, r²SCAN single point with electric field gradients, 2 runs (32 atoms, spin-polarised): 94 s (90 k-points) and 95 s (144 k-points) on 16 vCPUs (AMD EPYC).", "Our DFT code, r²SCAN single point (32 atoms, 128 k-points, spin-polarised): 3.7 min on 16 vCPUs (AMD EPYC).", "Together these used 1.8 vCPU-hours."]}}